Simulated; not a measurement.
{"formula": "Y8P3S4", "space_group": "C2/m", "property": "relaxed structure and formation energy", "method": {"name": "r²SCAN", "program": "dft", "known_error": "On compounds other than oxides and halides in our tests, it missed measured formation enthalpies by 0.06 eV per atom and volumes by 1.6% on average. Its competing phases and elements may have used any of our builds. Put on one zero, their energies agreed within 0.13 meV per atom in nine of ten, but about one magnetic run in fifty ended in another state."}, "notes": ["A learned potential took the relaxation's first steps, and DFT finished it. No distortion of lower symmetry was looked for, except any that an order of spins or orbitals brings, so the crystal may be unstable against one.", "The hull is built from a list of measured and predicted phases of these elements, in the same method. Most of those were relaxed by a learned potential and then loosely by DFT, which in a few left the potential's cell as it was.", "In our tests the cohesive energies of 22 transition metals missed by 0.4 eV per atom on average, and a compound carries its elements' errors in proportion.", "The states at the Fermi level are averaged over about 0.1 eV.", "A label such as Y1 counts that element's sites, in the structure's order.", "The formation energy is relative to hcp Y (ferromagnetic in r²SCAN, unlike the real metal; the moments lower that metal by about 40 meV per Y atom), black P (measured enthalpies usually start from red P or else from white P, which lies higher) and orthorhombic S₈.", "Our list of phases has no other structure of this formula, so none was compared."], "values": {"formation_energy_eV_per_atom": -2.003, "energy_above_hull_meV_per_atom": 17, "cohesive_energy_eV_per_atom": 5.67, "band_gap_eV": 0.0, "states_at_fermi_level_per_eV_per_atom": 0.36, "unenhanced_sommerfeld_coefficient_mJ_per_K2_per_mol_of_atoms": 0.85, "density_g_per_cm3": 4.49, "volume_Å3_per_atom": 22.98, "magnetic_order": "none", "dimensions_of_bonding": 3, "is_polar": false, "nearest_neighbours_Å": {"Y–P": 2.75, "Y–S": 2.75}, "neighbours": {"Y1": "3 P (1 at 2.75 and 2 at 2.79 Å) and 3 S (2 at 2.78 and 1 at 2.82 Å) [YP₃S₃ octahedron]", "Y2": "3 S (1 at 2.76 and 2 at 2.79 Å) and 2 P at 2.78 Å [YS₃P₂ square pyramid]", "Y3": "3 P (1 at 2.77 and 2 at 2.78 Å) and 2 S at 2.78 and 2.81 Å [YP₃S₂ square pyramid]", "Y4": "4 S (1 at 2.75, 2 at 2.78 and 1 at 2.80 Å) and 1 P at 2.75 Å [YS₄P square pyramid]", "P1": "6 Y (4 at 2.75 and 2 at 2.77 Å)", "P2": "6 Y (4 at 2.78 and 2 at 2.79 Å)", "S1": "6 Y (2 at 2.80, 2 at 2.81 and 2 at 2.82 Å)", "S2 and S3": "6 Y at 2.75 to 2.79 Å"}, "shortest_distances_of_other_pairs_Å": {"Y–Y": 3.88}, "lowest_mixture_of_other_formulas": [{"formula": "Y2PS", "space_group": "R-3m", "share_of_atoms": 0.533, "formation_energy_eV_per_atom": -2.142, "structure_is_from": "the Materials Project"}, {"formula": "Y3PS2", "space_group": "Immm", "share_of_atoms": 0.4, "formation_energy_eV_per_atom": -2.194, "structure_is_from": "Alexandria"}, {"formula": "Y", "share_of_atoms": 0.067}], "energy_above_that_mixture_meV_per_atom": 17}, "structure": {"cell": {"a": 11.105, "b": 11.134, "c": 7.862, "beta": 134.83}, "sites": [["Y", "4g", 0, 0.247, 0], ["Y", "4h", 0, 0.2522, 0.5], ["Y", "4i", 0.2474, 0, 0.4963], ["Y", "4i", 0.2513, 0, 0.007], ["P", "2a", 0, 0, 0], ["P", "4f", 0.25, 0.25, 0.5], ["S", "2b", 0, 0.5, 0], ["S", "2d", 0, 0.5, 0.5], ["S", "4e", 0.25, 0.25, 0]], "relaxed_in": "r²SCAN", "before_relaxation": {"source": "a calculated one from the Alexandria database", "space_group": "C2/m", "cell": {"a": 11.122, "b": 11.146, "c": 7.876, "beta": 134.87}, "sites": [["Y", "4g", 0, 0.2471, 0], ["Y", "4h", 0, 0.252, 0.5], ["Y", "4i", 0.2485, 0, 0.4963], ["Y", "4i", 0.2511, 0, 0.0067], ["P", "2a", 0, 0, 0], ["P", "4f", 0.25, 0.25, 0.5], ["S", "2b", 0, 0.5, 0], ["S", "2d", 0, 0.5, 0.5], ["S", "4e", 0.25, 0.25, 0]]}}, "notes_on_the_results": {"notes": ["Through its 1 to 3 P and 2 to 4 S, each Y shares edges with 8 to 12 Y, and corners with 6 to 9 Y (Y–P/S–Y 90 to 180°).", "The relaxed crystal is itself among the listed phases, one from Alexandria.", "No lower state came from starting with parallel spins."]}, "run_times": {"relaxation_and_ground_state": ["The learned potential PET-MAD, first guess at the structure, which DFT may not use (15 atoms): 11 s on 4 vCPUs (Intel Xeon).", "r²SCAN single point (15 atoms, 3×3×3 k-mesh, spin-polarised): 27 s on 4 vCPUs (AMD EPYC).", "r²SCAN single point, 4 runs (15 atoms): from 7 s (5×5×5 k-mesh, light settings) to 15 s (300 k-points) on 16 vCPUs (AMD EPYC), summing to 46 s.", "r²SCAN relaxation (15 atoms, 5×5×5 k-mesh, 5 steps): 12 s on 16 vCPUs (AMD EPYC).", "r²SCAN single point with band energies (15 atoms, 5×5×5 k-mesh, bands at 168 k-points): 14 s on 16 vCPUs (AMD EPYC).", "Together these used 22 vCPU-minutes."]}}